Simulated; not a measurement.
{"property": "adsorption energy beyond DFT", "adsorbate": "NH2", "adsorbate_name": "amino radical", "adsorbate_formula": "H2N", "surface": "bare Ru(0001)", "series": ["Adsorption of NHx on bare Ru(0001), changing the number of H", "Adsorption of the radicals CH3, NH2, OH and F on bare Ru(0001), changing the element", "Adsorption of NH2 on the close-packed faces of bare metals, changing the metal", "Adsorption of NH2 on the metals, nitrides and oxides that meet in selective deposition, changing the surface", "Adsorption of NH2 on Ru(0001), changing how the surface is ended"], "definition": "The energy of the slab with one adsorbate, less those of the relaxed clean slab and the free adsorbate, so that a negative one means binding. It has no zero-point, thermal or spin–orbit term.", "slab": "The slab was cut from the bulk crystal, with 4 atomic layers. The lowest 2 are held at the bulk's places. Its cell has 64 Ru, and one adsorbate on one side, which is 0.99 per nm².", "structures": "A value beyond DFT is from single points on r²SCAN+rVV10's lattice and structures, and not at its own minimum. The structure with the adsorbate is the lowest found in which it stays whole, from poses that learned potentials proposed. Its N is bonded to 2 Ru of the surface.", "methods": {"RPA": "Exact exchange and the RPA's correlation on PBEsol's orbitals, with PAW, cutoffs of 570 eV for the orbitals and 200 eV for the response, and the DFT code's own corrections for that cutoff and for the mesh. It takes the whole slab, without spin, in a cell 22 Å high, with a shifted 2×2 mesh, and the free adsorbate in a box, spin-polarised, with 1 unpaired electron. The slab has Fermi–Dirac smearing of 0.1 eV.", "the functionals": "Plane-wave PAW DFT, with a dipole correction and Gaussian smearing of 0.2 eV, extrapolated to none. r²SCAN+rVV10 relaxed the slabs at a cutoff of 570 eV with a shifted 2×2 mesh, and their energies are single points with a shifted 3×3 mesh. rev-vdW-DF2, vdW-DF2 and RPBE each relaxed the lowest structure and its references again, with no search of its own (so a looser form may be lower in it) and with the slab scaled to its own lattice, at 510 eV (570 for vdW-DF2). The free adsorbate is in a box, at Γ with 0.01 eV of smearing. The DFT code's cutoffs are the middle of a smooth edge, and its single points have its search for lower electronic states. The slab's runs have no spin, and that with the adsorbate was tested for a magnetic state."}, "known_errors": {"beyond DFT": "Against 14 measured energies of H, O, I, CH₃, CO and NO on late transition metals, RPA erred by 0.12 eV (6%) on average, which met our marks; r²SCAN+rVV10 erred by 0.54 eV (27%) in the same cases. In tests of convergence alone, a finer mesh or a higher response cutoff moved the RPA by 0.01 eV (1%) on average.", "the functionals": "Against 21 measured energies of atoms, CH₃, CO and NO on late transition metals, most at a higher coverage than ours, r²SCAN+rVV10 failed our check. It missed them by 0.55 eV on average (23% of their mean), always binding too strongly, and changes between like cases by 0.14 eV (38%). The other methods' errors in the energies were 20% in rev-vdW-DF2, 8% in vdW-DF2 and 8% in RPBE. For CO and NO alone r²SCAN+rVV10's error was 51%, and it put CO on another site on 4 of 5 metals where it is measured on top. Against the RPA on its own structures, on Cu, Ru, Mo and TiN, r²SCAN+rVV10 bound molecules more strongly by 0.42 eV on average (44%, in 38 cases), and atoms and radicals by 0.45 eV (12%, in 17). rev-vdW-DF2 did so by 21% and 13%. In 70 random cases, two searches that were at least as thorough as this one differed by over 0.05 eV in five (by up to 1.2 eV, or about 50%), and in a sixth only one of them found a minimum with the molecule whole. So a lower structure is missed in a few per cent or more. In 25 cases, 1.3 to 2 times the area moved the energy by 0.02 eV on average (1%), and 0.19 at most. On ten metallic faces two more held layers moved CO's and O's energies by 0.06 eV on average (2%), and by 0.13 at most."}, "adsorption_energy_eV": {"RPA": -3.02, "r²SCAN+rVV10": -3.27, "rev-vdW-DF2": -3.34, "vdW-DF2": -2.73, "RPBE": -2.69}, "agreement": "All the methods agree on the sign.", "structure": {"about": "In Å, from the slab's nearest atom, with z along the outward normal.", "cell_ang": [[10.788, 0.0, 0.0], [-5.394, 9.343, 0.0], [0.0, 0.0, 23.0]], "adsorbate": ["N 1.31 -0.06 1.65", "H 1.31 -0.89 2.24", "H 1.31 0.75 2.25"], "nearest_atoms_of_the_slab": ["Ru 0.00 0.00 0.00", "Ru 2.63 0.00 0.00", "Ru 1.31 -2.39 -0.10", "Ru 1.32 2.39 -0.09", "Ru -1.39 -2.35 -0.06", "Ru 4.02 -2.34 -0.07", "Ru 1.32 0.77 -2.12", "Ru -1.39 2.34 -0.07", "Ru 4.02 2.35 -0.07", "Ru -0.04 -1.55 -2.12"]}, "run_times": ["the RPA on PBEsol's orbitals, in the DFT code, 2 runs (64 to 67 atoms): 150 to 152 s each on one H200.", "the RPA on PBEsol's orbitals, for the free adsorbate, in the DFT code (3 atoms): 16 s on one H100."]}